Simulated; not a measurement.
{"material": "Ba₀.₅Pb₀.₅Hf₀.₇₅Sn₀.₂₅O₃/Sr₀.₅Pb₀.₅SnO₃ on NdScO₃(001)", "family": "junctions of perovskite oxides", "design": {"substrate": "NdScO3", "face": "001", "first": "Ba0.5Pb0.5Hf0.75Sn0.25O3", "second": "Sr0.5Pb0.5SnO3"}, "junction": "Ba₀.₅Pb₀.₅Hf₀.₇₅Sn₀.₂₅O₃/Sr₀.₅Pb₀.₅SnO₃ on NdScO₃(001)", "structure": "perovskite", "substrate": "NdScO₃", "face": "(001)", "method": {"program": "dft", "version": "0.2.0 for most permittivities and relaxations of superlattices", "settings": "PAW at 520 eV. Each layer is relaxed in r²SCAN as a strained bulk crystal. Its band edges are those of a dielectric-dependent hybrid, which is PBE0 with its share of exact exchange set once to the inverse of the layer's electronic permittivity in r²SCAN. r²SCAN adds the shifts from a finer k-mesh and from spin–orbit coupling. The potentials at the atoms of an r²SCAN superlattice line up the two layers, whose middles are held while the interfaces relax, and the barriers are the mean of its two interfaces'."}, "check_against_measurements": {"summary": "The barrier for holes was compared with five measured junctions (Schafranek et al., 2011; Treske et al., 2015; Baniecki et al., 2017; Kim et al., 2019; Hoffmann et al., 2026), which are too few for a verdict. Two of the five are photoemission values that their authors think 0.3 and 0.4 eV too small, and two more junctions were left out since laboratories disagree. Its mean error was 0.58 eV in a value, more than the measured values' mean size of 0.34 eV, and 0.43 eV in a change between two junctions, which beats predicting no change (0.73 eV) only through one of the five. Two barriers calculated as 1.1 eV were measured as 0.16 and 0.30 eV, and one calculated as −0.54 eV as 0.15 eV. HSE06, which hadn't been chosen beforehand, did better on the same five, with 0.37 eV in a value and 0.16 eV in a change. The barrier for electrons did worse than predicting no change, with a mean error of 1.2 eV on six junctions, whose values were derived from valence offsets and gaps, or from tunnelling fits that their authors call underestimates (Kim et al., 2017 and 2019; Cho et al., 2021). Alloys and the gaps are unchecked.", "properties": {"barrier for holes": {"bar": "missed, with too few cases, an error in a change of 0.43 eV, against a bar of 0.35 and 0.73 for predicting no change, and an error in a value of 0.58 eV, against a bar of 0.17", "least_change_taken_as_resolved": "0.75 eV"}}, "failed": {"barrier for electrons": "an error in a change of 0.83 eV, against a bar of 0.13 and 0.27 for predicting no change"}}, "warnings": "An alloy is one small ordered cell, the interfaces are undoped, and the atoms don't vibrate. Whether a layer could be grown, or would relax its strain, separate or take another structure, is untested. Each bulk layer keeps a centre of inversion, so a ferroelectric is calculated unpolarised. The superlattice's free planes can polarise. In five junctions with a titanate, barring their moves in the plane changed the r²SCAN line-up by up to 0.05 eV. Relaxed in the DFT code's r²SCAN, eleven alloys' lattice constants lay from 0.1% below to 0.8% above the interpolated ones, so an alloy's strains can be out by that much. Two B cations in equal amounts are in rock-salt order, whose gap may be far from a random alloy's. The layers share an AO plane at one interface and a BO₂ plane at the other, and the barriers are the mean of the two. Those planes leave no charge even where the cations' valences differ, so any electron gas is left out.", "definitions": "The barrier for electrons is the second layer's conduction edge less the first's, and that for holes is the first's valence edge less the second's. Of the four methods, the last is the result, and the only one that the check against measurements speaks of. The substrate only sets the lattice in the plane. Strain is positive under tension, against a lattice that in an alloy is interpolated linearly between calculated ones.", "barriers_from_the_first_layer_into_the_second_eV": {"r²SCAN": {"electrons": -1.445, "holes": -0.176}, "HSE06": {"electrons": -1.483, "holes": -0.12}, "dielectric-dependent hybrid": {"electrons": -1.467, "holes": -0.067}, "that hybrid with spin–orbit coupling": {"electrons": -0.724, "holes": -0.073}}, "calculated_alignment": "between straddling and staggered, as one barrier is under 0.1 eV", "layers": [{"material": "Ba₀.₅Pb₀.₅Hf₀.₇₅Sn₀.₂₅O₃", "is_an_ordered_model_of_an_alloy": true, "strains_along_the_cell_vectors_in_the_plane_percent": [-2.79, -2.79], "principal_strains_in_the_plane_percent": [-2.79, -2.79], "strain_along_the_growth_percent": 2.59, "mean_bonds_A": {"Hf–O": 2.07, "Sn–O": 2.054}, "mean_B_O_B_angles_degrees": {"in the plane": 161.6, "across the plane": 172.3}, "electronic_permittivity_r2scan": 4.96, "share_of_exact_exchange": 0.201, "orbitals_of_the_edges_r2scan": {"valence": {"O 2p": 0.76, "Pb 6s": 0.228, "Pb 6p": 0.005}, "conduction": {"O 2s": 0.139, "O 2p": 0.1, "Hf 6s": 0.007, "Hf 5d": 0.115, "Sn 5s": 0.06, "Ba 5p": 0.013, "Pb 6p": 0.561}}, "gap_eV": {"r²SCAN": 3.929, "HSE06": 4.562, "dielectric-dependent hybrid": 4.899, "that hybrid with spin–orbit coupling": 4.142}, "structure_before_relaxing_A": {"symbols": ["O", "O", "O", "O", "O", "O", "O", "O", "O", "O", "O", "O", "Hf", "Hf", "Hf", "Sn", "Ba", "Pb", "Ba", "Pb"], "cell": [[5.683, 0.0, 0.0], [0.0, 5.683, 0.0], [0.0, 0.0, 8.408463]], "positions": [[1.278675, 1.562825, -0.210224], [4.120175, 1.278675, 0.210224], [1.562825, 4.404325, -0.210224], [4.404325, 4.120175, 0.210224], [0.284133, 0.0, 2.102116], [2.557367, 2.8415, 2.102116], [1.278675, 1.562825, 4.414456], [4.120175, 1.278675, 3.994008], [1.562825, 4.404325, 4.414456], [4.404325, 4.120175, 3.994008], [-0.284133, 0.0, 6.306347], [3.125633, 2.8415, 6.306347], [0.0, 0.0, 0.0], [2.8415, 2.8415, 0.0], [0.0, 0.0, 4.204232], [2.8415, 2.8415, 4.204232], [2.8415, 0.0, 2.102116], [0.0, 2.8415, 2.102116], [2.8415, 0.0, 6.306347], [0.0, 2.8415, 6.306347]]}, "structure_after_relaxing_A": {"symbols": ["O", "O", "O", "O", "O", "O", "O", "O", "O", "O", "O", "O", "Hf", "Hf", "Hf", "Sn", "Ba", "Pb", "Ba", "Pb"], "cell": [[5.683, 0.0, 0.0], [0.0, 5.683, 0.0], [0.018623, -0.023655, 8.480969]], "positions": [[1.155476, 1.681333, 8.388499], [3.990594, 1.149485, 0.011409], [1.711028, 4.50986, 8.46956], [4.546146, 3.978012, 0.09247], [0.06379, 0.102687, 2.116883], [2.688916, 2.790659, 2.114175], [1.612375, 1.240522, 4.308269], [4.4384, 1.592458, 4.225324], [1.263223, 4.066887, 4.255645], [4.089248, 4.418823, 4.1727], [5.637832, -0.126342, 6.364087], [3.012706, 2.868686, 6.366794], [0.0, -0.0, 0.0], [2.8415, 2.8415, -0.0], [0.009311, -0.011828, 4.240485], [2.850811, 2.829672, 4.240485], [2.861965, -0.020295, 2.146649], [0.111999, 2.751151, 2.115531], [2.839658, -0.003361, 6.33432], [-0.093376, 2.908194, 6.365438]]}}, {"material": "Sr₀.₅Pb₀.₅SnO₃", "is_an_ordered_model_of_an_alloy": true, "strains_along_the_cell_vectors_in_the_plane_percent": [-1.01, -1.01], "principal_strains_in_the_plane_percent": [-1.01, -1.01], "strain_along_the_growth_percent": 0.98, "mean_bonds_A": {"Sn–O": 2.058}, "mean_B_O_B_angles_degrees": {"in the plane": 157.8, "across the plane": 160.8}, "electronic_permittivity_r2scan": 4.72, "share_of_exact_exchange": 0.212, "orbitals_of_the_edges_r2scan": {"valence": {"O 2s": 0.006, "O 2p": 0.736, "Sn 5p": 0.01, "Pb 6s": 0.244}, "conduction": {"O 2s": 0.149, "O 2p": 0.256, "Sn 5s": 0.533, "Sr 5s": 0.016, "Pb 6s": 0.042}}, "gap_eV": {"r²SCAN": 2.309, "HSE06": 2.96, "dielectric-dependent hybrid": 3.365, "that hybrid with spin–orbit coupling": 3.345}, "structure_before_relaxing_A": {"symbols": ["O", "O", "O", "O", "O", "O", "O", "O", "O", "O", "O", "O", "Sn", "Sn", "Sn", "Sn", "Sr", "Pb", "Sr", "Pb"], "cell": [[5.683, 0.0, 0.0], [0.0, 5.683, 0.0], [0.0, 0.0, 8.168616]], "positions": [[1.278675, 1.562825, -0.204215], [4.120175, 1.278675, 0.204215], [1.562825, 4.404325, -0.204215], [4.404325, 4.120175, 0.204215], [0.28415, 0.0, 2.042154], [2.55735, 2.8415, 2.042154], [1.278675, 1.562825, 4.288523], [4.120175, 1.278675, 3.880093], [1.562825, 4.404325, 4.288523], [4.404325, 4.120175, 3.880093], [-0.28415, 0.0, 6.126462], [3.12565, 2.8415, 6.126462], [0.0, 0.0, 0.0], [2.8415, 2.8415, 0.0], [0.0, 0.0, 4.084308], [2.8415, 2.8415, 4.084308], [2.8415, 0.0, 2.042154], [0.0, 2.8415, 2.042154], [2.8415, 0.0, 6.126462], [0.0, 2.8415, 6.126462]]}, "structure_after_relaxing_A": {"symbols": ["O", "O", "O", "O", "O", "O", "O", "O", "O", "O", "O", "O", "Sn", "Sn", "Sn", "Sn", "Sr", "Pb", "Sr", "Pb"], "cell": [[5.683, 0.0, 0.0], [0.0, 5.683, 0.0], [0.0, 0.0, 8.19832]], "positions": [[1.233062, 1.607576, 7.902158], [4.028214, 1.190723, 0.214645], [1.654786, 4.492277, 7.983675], [4.449938, 4.075424, 0.296162], [0.338861, 0.074648, 2.04958], [2.495838, 2.86623, 2.04958], [1.233062, 1.607576, 4.395323], [4.028214, 1.190723, 3.884515], [1.654786, 4.492277, 4.313805], [4.449938, 4.075424, 3.802998], [5.344139, -0.074648, 6.14874], [3.187162, 2.81677, 6.14874], [0.0, -0.0, -0.0], [2.8415, 2.8415, -0.0], [0.0, -0.0, 4.09916], [2.8415, 2.8415, 4.09916], [2.871354, -0.134872, 2.04958], [-0.008557, 2.735797, 2.04958], [2.811646, 0.134872, 6.14874], [0.008557, 2.947203, 6.14874]]}}], "superlattice": {"thicknesses_A": {"Ba₀.₅Pb₀.₅Hf₀.₇₅Sn₀.₂₅O₃": 23.3, "Sr₀.₅Pb₀.₅SnO₃": 26.6}, "atoms_held": [1, 3, 6, 8, 11, 14, 17, 20, 23, 26, 29, 31, 34, 36, 39, 42, 45, 48, 51, 53, 56, 59, 63, 66, 70, 73, 76, 79, 82, 85, 89, 92, 95, 98, 102, 105, 108, 111, 115, 118], "structure_before_relaxing_A": {"symbols": ["O", "O", "O", "O", "O", "O", "O", "O", "O", "O", "O", "O", "O", "O", "O", "O", "O", "O", "O", "O", "O", "O", "O", "O", "O", "O", "O", "O", "O", "O", "O", "O", "O", "Hf", "Hf", "Hf", "Hf", "Hf", "Hf", "Hf", "Hf", "Sn", "Sn", "Sn", "Ba", "Ba", "Ba", "Pb", "Pb", "Pb", "Ba", "Ba", "Pb", "Pb", "Pb", "O", "O", "O", "O", "O", "O", "O", "O", "O", "O", "O", "O", "O", "O", "O", "O", "O", "O", "O", "O", "O", "O", "O", "O", "O", "O", "O", "O", "O", "O", "O", "O", "O", "O", "O", "O", "O", "O", "O", "Sn", "Sn", "Sn", "Sn", "Sn", "Sn", "Sn", "Sn", "Sn", "Sn", "Sn", "Sn", "Sn", "Sr", "Sr", "Sr", "Pb", "Pb", "Pb", "Sr", "Sr", "Sr", "Sr", "Pb", "Pb", "Pb"], "cell": [[5.683, 0.0, 0.0], [0.0, 5.683, 0.0], [0.051213, -0.065051, 49.967205]], "positions": [[1.188066, 1.639937, 49.874735], [1.155476, 1.681333, 8.388499], [1.174099, 1.657678, 16.869468], [4.009217, 1.12583, 8.492378], [4.02784, 1.102175, 16.973347], [1.743618, 4.468464, 49.955796], [1.711028, 4.50986, 8.46956], [1.729651, 4.486205, 16.950529], [4.564769, 3.954357, 8.573439], [4.583392, 3.930702, 17.054408], [0.06379, 0.102687, 2.116883], [0.082413, 0.079032, 10.597852], [0.101036, 0.055377, 19.078821], [2.688916, 2.790659, 2.114175], [2.707539, 2.767004, 10.595144], [2.726162, 2.743349, 19.076113], [1.612375, 1.240522, 4.308269], [1.630998, 1.216867, 12.789238], [1.649621, 1.193212, 21.270207], [4.4384, 1.592458, 4.225324], [4.457023, 1.568803, 12.706293], [4.475646, 1.545148, 21.187262], [1.263223, 4.066887, 4.255645], [1.281846, 4.043232, 12.736614], [1.300469, 4.019577, 21.217583], [4.089248, 4.418823, 4.1727], [4.107871, 4.395168, 12.653669], [4.126494, 4.371513, 21.134638], [5.637832, 5.556658, 6.364087], [5.656455, 5.533003, 14.845056], [3.012706, 2.868686, 6.366794], [3.031329, 2.845031, 14.847763], [3.049952, 2.821376, 23.328732], [0.0, 0.0, -0.0], [0.018623, 5.659345, 8.480969], [0.037246, 5.63569, 16.961938], [2.860123, 2.817845, 8.480969], [2.878746, 2.79419, 16.961938], [0.009311, 5.671172, 4.240485], [0.027934, 5.647517, 12.721454], [0.046557, 5.623862, 21.202423], [2.850811, 2.829672, 4.240485], [2.869434, 2.806017, 12.721454], [2.888057, 2.782362, 21.202423], [2.861965, 5.662705, 2.146649], [2.880588, 5.63905, 10.627618], [2.899211, 5.615395, 19.108587], [0.111999, 2.751151, 2.115531], [0.130622, 2.727496, 10.5965], [0.149245, 2.703841, 19.077469], [2.839658, -0.003361, 6.33432], [2.858281, 5.655984, 14.815289], [5.589624, 2.908194, 6.365438], [5.608247, 2.884539, 14.846407], [5.62687, 2.860884, 23.327376], [1.284275, 1.542525, 25.076083], [1.284275, 1.542525, 33.274403], [1.284275, 1.542525, 41.472723], [4.079427, 1.125672, 25.58689], [4.079427, 1.125672, 33.78521], [4.079427, 1.125672, 41.98353], [4.028214, 1.190723, 0.214645], [1.705999, 4.427226, 25.1576], [1.705999, 4.427226, 33.35592], [1.705999, 4.427226, 41.55424], [4.501151, 4.010373, 25.668407], [4.501151, 4.010373, 33.866727], [4.501151, 4.010373, 42.065047], [4.449938, 4.075424, 0.296162], [0.390074, 0.009597, 27.421825], [0.390074, 0.009597, 35.620145], [0.390074, 0.009597, 43.818465], [2.547051, 2.801179, 27.421825], [2.547051, 2.801179, 35.620145], [2.547051, 2.801179, 43.818465], [1.284275, 1.542525, 29.767568], [1.284275, 1.542525, 37.965888], [1.284275, 1.542525, 46.164208], [4.079427, 1.125672, 29.25676], [4.079427, 1.125672, 37.45508], [4.079427, 1.125672, 45.6534], [1.705999, 4.427226, 29.68605], [1.705999, 4.427226, 37.88437], [1.705999, 4.427226, 46.08269], [4.501151, 4.010373, 29.175243], [4.501151, 4.010373, 37.373563], [4.501151, 4.010373, 45.571883], [5.395352, 5.543301, 23.322665], [5.395352, 5.543301, 31.520985], [5.395352, 5.543301, 39.719305], [5.395352, 5.543301, 47.917625], [3.238375, 2.751719, 31.520985], [3.238375, 2.751719, 39.719305], [3.238375, 2.751719, 47.917625], [0.051213, 5.617949, 25.372245], [0.051213, 5.617949, 33.570565], [0.051213, 5.617949, 41.768885], [2.892713, 2.776449, 25.372245], [2.892713, 2.776449, 33.570565], [2.892713, 2.776449, 41.768885], [2.8415, 2.8415, -0.0], [0.051213, 5.617949, 29.471405], [0.051213, 5.617949, 37.669725], [0.051213, 5.617949, 45.868045], [2.892713, 2.776449, 29.471405], [2.892713, 2.776449, 37.669725], [2.892713, 2.776449, 45.868045], [2.922567, 5.483077, 27.421825], [2.922567, 5.483077, 35.620145], [2.922567, 5.483077, 43.818465], [0.042656, 2.670746, 27.421825], [0.042656, 2.670746, 35.620145], [5.725656, 2.670746, 43.818465], [2.862859, 0.069821, 23.322665], [2.862859, 0.069821, 31.520985], [2.862859, 0.069821, 39.719305], [2.862859, 0.069821, 47.917625], [0.05977, 2.882152, 31.520985], [0.05977, 2.882152, 39.719305], [0.05977, 2.882152, 47.917625]]}, "structure_after_relaxing_A": {"symbols": ["O", "O", "O", "O", "O", "O", "O", "O", "O", "O", "O", "O", "O", "O", "O", "O", "O", "O", "O", "O", "O", "O", "O", "O", "O", "O", "O", "O", "O", "O", "O", "O", "O", "Hf", "Hf", "Hf", "Hf", "Hf", "Hf", "Hf", "Hf", "Sn", "Sn", "Sn", "Ba", "Ba", "Ba", "Pb", "Pb", "Pb", "Ba", "Ba", "Pb", "Pb", "Pb", "O", "O", "O", "O", "O", "O", "O", "O", "O", "O", "O", "O", "O", "O", "O", "O", "O", "O", "O", "O", "O", "O", "O", "O", "O", "O", "O", "O", "O", "O", "O", "O", "O", "O", "O", "O", "O", "O", "O", "Sn", "Sn", "Sn", "Sn", "Sn", "Sn", "Sn", "Sn", "Sn", "Sn", "Sn", "Sn", "Sn", "Sr", "Sr", "Sr", "Pb", "Pb", "Pb", "Sr", "Sr", "Sr", "Sr", "Pb", "Pb", "Pb"], "cell": [[5.683, 0.0, 0.0], [0.0, 5.683, 0.0], [0.051213, -0.065051, 49.967205]], "positions": [[1.291439, 1.574446, 49.834129], [1.155476, 1.681333, 8.388499], [1.177413, 1.655957, 16.854977], [4.009217, 1.12583, 8.492378], [4.034015, 1.114734, 16.984529], [1.727025, 4.437553, 49.846985], [1.711028, 4.50986, 8.46956], [1.724458, 4.486397, 16.94599], [4.564769, 3.954357, 8.573439], [4.569448, 3.945626, 17.059429], [0.111935, 0.094233, 2.129513], [0.082413, 0.079032, 10.597852], [0.125746, 0.039946, 19.088557], [2.591534, 2.807687, 2.126626], [2.707539, 2.767004, 10.595144], [2.698332, 2.74427, 19.085498], [1.607818, 1.242614, 4.330736], [1.630998, 1.216867, 12.789238], [1.718383, 1.132624, 21.375427], [4.428166, 1.590195, 4.202139], [4.457023, 1.568803, 12.706293], [4.534983, 1.604976, 21.102932], [1.249723, 4.059227, 4.291487], [1.281846, 4.043232, 12.736614], [1.267026, 3.985811, 21.245601], [4.083415, 4.419301, 4.15949], [4.107871, 4.395168, 12.653669], [4.07199, 4.430911, 21.152727], [5.628006, 5.563735, 6.367692], [5.656455, 5.533003, 14.845056], [3.018202, 2.867647, 6.368618], [3.031329, 2.845031, 14.847763], [3.157255, 2.799554, 23.292865], [-0.004664, 0.005324, 0.016098], [0.018623, 5.659345, 8.480969], [0.039139, 5.641497, 16.965776], [2.860123, 2.817845, 8.480969], [2.872513, 2.797237, 16.961184], [0.00857, 5.67204, 4.241267], [0.027934, 5.647517, 12.721454], [0.046565, 5.631282, 21.214415], [2.844954, 2.831815, 4.248456], [2.869434, 2.806017, 12.721454], [2.893055, 2.782459, 21.202742], [2.86149, 5.666355, 2.124597], [2.880588, 5.63905, 10.627618], [2.898192, 5.624992, 19.113487], [0.112581, 2.761652, 2.158914], [0.130622, 2.727496, 10.5965], [0.129196, 2.737228, 19.073282], [2.839491, -0.004928, 6.335936], [2.858281, 5.655984, 14.815289], [5.595969, 2.903578, 6.374413], [5.608247, 2.884539, 14.846407], [5.658783, 2.837803, 23.266729], [1.229528, 1.583077, 25.120516], [1.284275, 1.542525, 33.274403], [1.283678, 1.544702, 41.471934], [4.037323, 1.064266, 25.481947], [4.079427, 1.125672, 33.78521], [4.076688, 1.121957, 41.972252], [4.03589, 1.211799, 0.064527], [1.750453, 4.453943, 25.20355], [1.705999, 4.427226, 33.35592], [1.708548, 4.429104, 41.564067], [4.547892, 3.94714, 25.560503], [4.501151, 4.010373, 33.866727], [4.503888, 4.009587, 42.063288], [4.491414, 4.03797, 0.242374], [0.346485, 0.009441, 27.407709], [0.390074, 0.009597, 35.620145], [0.375855, 0.023751, 43.81328], [2.577586, 2.774284, 27.405787], [2.547051, 2.801179, 35.620145], [2.562558, 2.783903, 43.815772], [1.27616, 1.543575, 29.742551], [1.284275, 1.542525, 37.965888], [1.275126, 1.555422, 46.154359], [4.064148, 1.105514, 29.271694], [4.079427, 1.125672, 37.45508], [4.0683, 1.107196, 45.697846], [1.709287, 4.426428, 29.653347], [1.705999, 4.427226, 37.88437], [1.734666, 4.449124, 46.032501], [4.505671, 3.998517, 29.17559], [4.501151, 4.010373, 37.373563], [4.528581, 3.985266, 45.598461], [5.534379, 5.544115, 23.296477], [5.40433, 5.53452, 31.518531], [5.395352, 5.543301, 39.719305], [5.485347, 5.520641, 47.909389], [3.232017, 2.754885, 31.517553], [3.238375, 2.751719, 39.719305], [3.205505, 2.808063, 47.913458], [0.064137, 5.604512, 25.352231], [0.051213, 5.617949, 33.570565], [0.050138, 5.619113, 41.765083], [2.8828, 2.754424, 25.346243], [2.892713, 2.776449, 33.570565], [2.8966, 2.776205, 41.767016], [2.860124, 2.860657, 0.025198], [0.044376, 5.612144, 29.465816], [0.051213, 5.617949, 37.669725], [0.062026, 5.61492, 45.860699], [2.898458, 2.770267, 29.463971], [2.892713, 2.776449, 37.669725], [2.889536, 2.775804, 45.866745], [2.920692, 5.481124, 27.407462], [2.922567, 5.483077, 35.620145], [2.92457, 5.487655, 43.819188], [0.07965, 2.66139, 27.392065], [0.042656, 2.670746, 35.620145], [5.740494, 2.670733, 43.819626], [2.912936, -0.045514, 23.305831], [2.860456, 0.063592, 31.512936], [2.862859, 0.069821, 39.719305], [2.878114, 0.052066, 47.904511], [0.05596, 2.879858, 31.514006], [0.05977, 2.882152, 39.719305], [0.010407, 2.876647, 47.936983]]}}, "run_times": ["r²SCAN relaxation of a strained layer in the DFT code, 4 runs (20 atoms): 33 to 191 s each on 16 vCPUs (AMD EPYC, Intel Xeon).", "r²SCAN bands and permittivity of a strained layer in the DFT code, 2 runs (20 atoms): 126 to 296 s each on 16 vCPUs (Intel Xeon).", "r²SCAN, HSE06, dielectric-dependent hybrid and spin–orbit levels of a strained layer in the DFT code, 2 runs (20 atoms): 265 to 347 s each on 16 vCPUs (Intel Xeon).", "r²SCAN relaxation of the superlattice (120 atoms): 422 s on 16 vCPUs (Intel Xeon)."]}